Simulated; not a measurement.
{"material": "CdSe/Al₀.₈₁₂₅Ga₀.₁₈₇₅Sb on GaSb(110)", "family": "junctions between semiconductors of different families", "design": {"substrate": "GaSb", "face": "110", "first": "CdSe", "second": "Al0.8125Ga0.1875Sb"}, "junction": "CdSe/Al₀.₈₁₂₅Ga₀.₁₈₇₅Sb on GaSb(110)", "substrate": "GaSb", "face": "110", "method": "VASP. Each layer is strained to the substrate's lattice and relaxed in r²SCAN+rVV10. Its band edges are HSE06's, plus the shift that spin–orbit coupling gives the valence edge in r²SCAN. A superlattice of the two, relaxed in r²SCAN, lines them up. An alloy's conduction edge is the centre of its lowest unfolded valley. Its valence edge comes from the centre of its cell's three top levels, split again by the standard three-band formula, with its parents' calculated splitting under this strain and the cell's own strength of spin–orbit coupling.", "check_against_measurements": {"summary": "Against 14 measured junctions between families, the barrier for holes missed by 0.38 eV on average and by up to 0.75. Ten have germanium or its tin alloy as one side, six of them from one laboratory, and all ten steps came out too large in size. Only two join a III–V to a II–VI, and both came out about 0.2 eV too small. The other two, with silicon and copper chloride, came out 0.6 eV too small, and silicon-rich layers were left out of these rules after that was seen. Ten were measured on (001), where the offset depends on the interface's make-up, and all were calculated on (110). Barriers for electrons missed by 0.34 on average, their changes were no better than predicting none, and the gaps weren't scored.", "properties": {"barrier for holes": {"bar": "missed, with values 0.38 eV off on average against a bar of 0.34, though its error in a change is 0.17 where predicting no change has 0.49", "least_change_taken_as_resolved": "0.65 eV"}}, "failed": {"barrier for electrons": "an error in a change of 0.34 eV, against a bar of 0.17 and 0.33 for predicting no change"}}, "limits": "The atoms are at rest and the interfaces abrupt. Each layer is taken as coherent and uniform, whether or not it could be grown so. This method's gaps are mostly too small, by up to about 0.3 eV in cubic III–V compounds, 0.5 in cubic II–VI ones and 0.9 in ZnO, so it can close a narrow gap that is really open. Real interfaces between families mix and dope each other, which is left out. Against the centre of the top levels in cells of 256 atoms, in r²SCAN without spin–orbit coupling, an alloy's valence edge was mostly within 0.04 eV, but up to 0.12 too low in alloys of very unlike anions, whose highest, partly localised level lay up to 0.18 above it. The small cell also mixes the valleys, so the conduction edge can lie 0.3 eV above the cell's lowest level, and is then uncertain by about 0.1.", "definition": "A barrier is the step in energy that a carrier meets in passing from the first layer into the second, as the mean of the superlattice's two interfaces. For electrons it is the second layer's conduction edge less the first's, and for holes the first layer's valence edge less the second's.", "barriers_eV": {"HSE06": {"electrons": 1.259, "holes": -1.207}, "HSE06 with spin–orbit coupling": {"electrons": 1.259, "holes": -1.289}}, "alignment_as_calculated": "of type II, with electrons in the first layer and holes in the second, whose edges lie 0.10 eV apart (within the method's error of touching)", "first_layer": {"material": "CdSe", "cell": "four atoms", "unstrained_a_by_Vegards_law_A": 6.115, "mean_strain_in_plane_percent": -0.1, "strain_along_growth_axis_percent": 0.06, "mean_tensile_stress_in_plane_GPa": -0.1, "mean_bond_lengths_A": {"Cd–Se": 2.647}, "band_gap_eV": {"HSE06": 1.505, "HSE06 with spin–orbit coupling": 1.389}, "HSE06_valleys_above_conduction_edge_eV": {"Γ": [0.0], "L": [1.85, 1.85, 1.85, 1.85], "X": [2.47, 2.47, 2.47], "Δ": [2.58, 2.58, 2.57]}, "r2SCAN_splitting_of_top_two_valence_bands_eV": 0.003, "structure_before_relaxing": {"cell_A": [[4.32, 0.0, 0.0], [0.0, 6.109, 0.0], [0.0, 0.0, 4.327]], "symbols": ["Cd", "Se", "Cd", "Se"], "positions_A": [[0.0, 0.0, 1.082], [0.0, 1.527, 3.245], [2.16, 3.054, 3.245], [2.16, 4.582, 1.082]]}, "structure_after_relaxing": {"cell_A": [[4.32, 0.0, 0.0], [0.0, 6.109, 0.0], [0.0, 0.0, 4.327]], "symbols": ["Cd", "Se", "Cd", "Se"], "positions_A": [[0.0, 0.0, 1.082], [0.0, 1.527, 3.245], [2.16, 3.054, 3.245], [2.16, 4.582, 1.082]]}}, "second_layer": {"material": "Al0.8125Ga0.1875Sb", "cell": "one special quasirandom structure of 32 atoms", "unstrained_a_by_Vegards_law_A": 6.154, "mean_strain_in_plane_percent": -0.73, "strain_along_growth_axis_percent": 0.49, "mean_tensile_stress_in_plane_GPa": -0.9, "mean_bond_lengths_A": {"Al–Sb": 2.659, "Ga–Sb": 2.646}, "band_gap_eV": {"HSE06": 1.557, "HSE06 with spin–orbit coupling": 1.359}, "HSE06_valleys_above_conduction_edge_eV": {"Δ": [0.05, 0.06, 0.0], "X": [0.1, 0.11, 0.04], "L": [0.2, 0.2, 0.09, 0.09], "Γ": [0.39]}, "splitting_of_top_two_valence_bands_from_its_parents_under_this_strain_eV": 0.062, "small_cells_own_highest_level_above_the_valence_edge_eV": -0.001, "structure_before_relaxing": {"cell_A": [[8.639, 0.0, 0.0], [0.0, 12.218, 0.0], [0.0, 0.0, 8.741]], "symbols": ["Al", "Sb", "Al", "Sb", "Al", "Sb", "Al", "Sb", "Al", "Sb", "Al", "Sb", "Al", "Sb", "Al", "Sb", "Al", "Sb", "Al", "Sb", "Ga", "Sb", "Ga", "Sb", "Al", "Sb", "Al", "Sb", "Ga", "Sb", "Al", "Sb"], "positions_A": [[0.0, 0.0, 1.093], [0.0, 1.527, 3.278], [2.16, 3.054, 3.278], [2.16, 4.582, 1.093], [0.0, 0.0, 5.463], [0.0, 1.527, 7.649], [2.16, 3.054, 7.649], [2.16, 4.582, 5.463], [0.0, 6.109, 1.093], [0.0, 7.636, 3.278], [2.16, 9.164, 3.278], [2.16, 10.691, 1.093], [0.0, 6.109, 5.463], [0.0, 7.636, 7.649], [2.16, 9.164, 7.649], [2.16, 10.691, 5.463], [4.32, 0.0, 1.093], [4.32, 1.527, 3.278], [6.48, 3.054, 3.278], [6.48, 4.582, 1.093], [4.32, 0.0, 5.463], [4.32, 1.527, 7.649], [6.48, 3.054, 7.649], [6.48, 4.582, 5.463], [4.32, 6.109, 1.093], [4.32, 7.636, 3.278], [6.48, 9.164, 3.278], [6.48, 10.691, 1.093], [4.32, 6.109, 5.463], [4.32, 7.636, 7.649], [6.48, 9.164, 7.649], [6.48, 10.691, 5.463]]}, "structure_after_relaxing": {"cell_A": [[8.639, 0.0, 0.0], [0.0, 12.218, 0.0], [0.0, 0.0, 8.745]], "symbols": ["Al", "Sb", "Al", "Sb", "Al", "Sb", "Al", "Sb", "Al", "Sb", "Al", "Sb", "Al", "Sb", "Al", "Sb", "Al", "Sb", "Al", "Sb", "Ga", "Sb", "Ga", "Sb", "Al", "Sb", "Al", "Sb", "Ga", "Sb", "Al", "Sb"], "positions_A": [[-0.003, 0.009, 1.091], [0.0, 1.525, 3.281], [2.165, 3.06, 3.284], [2.162, 4.572, 1.093], [-0.003, 0.013, 5.468], [-0.008, 1.533, 7.65], [2.164, 3.064, 7.647], [2.167, 4.584, 5.465], [-0.002, 6.111, 1.09], [-0.002, 7.631, 3.281], [2.165, 9.169, 3.284], [2.162, 10.684, 1.091], [-0.001, 6.116, 5.469], [0.0, 7.635, 7.651], [2.165, 9.17, 7.647], [2.167, 10.697, 5.468], [4.323, 0.006, 1.092], [4.32, 1.513, 3.288], [6.475, 3.058, 3.284], [6.478, 4.565, 1.085], [4.323, 0.009, 5.469], [4.326, 1.522, 7.644], [6.473, 3.059, 7.647], [6.473, 4.576, 5.475], [4.322, 6.109, 1.09], [4.322, 7.619, 3.288], [6.475, 9.168, 3.285], [6.478, 10.68, 1.093], [4.323, 6.109, 5.469], [4.32, 7.623, 7.643], [6.475, 9.169, 7.647], [6.472, 10.693, 5.466]]}}, "superlattice_before_relaxing": {"cell_A": [[8.639, 0.0, 0.0], [0.0, 12.218, 0.0], [0.0, 0.0, 34.797]], "symbols": ["Cd", "Se", "Cd", "Se", "Cd", "Se", "Cd", "Se", "Cd", "Se", "Cd", "Se", "Cd", "Se", "Cd", "Se", "Cd", "Se", "Cd", "Se", "Cd", "Se", "Cd", "Se", "Cd", "Se", "Cd", "Se", "Cd", "Se", "Cd", "Se", "Cd", "Se", "Cd", "Se", "Cd", "Se", "Cd", "Se", "Cd", "Se", "Cd", "Se", "Cd", "Se", "Cd", "Se", "Cd", "Se", "Cd", "Se", "Cd", "Se", "Cd", "Se", "Cd", "Se", "Cd", "Se", "Cd", "Se", "Cd", "Se", "Al", "Sb", "Al", "Sb", "Al", "Sb", "Al", "Sb", "Al", "Sb", "Al", "Sb", "Al", "Sb", "Al", "Sb", "Al", "Sb", "Al", "Sb", "Ga", "Sb", "Ga", "Sb", "Al", "Sb", "Al", "Sb", "Ga", "Sb", "Al", "Sb", "Al", "Sb", "Al", "Sb", "Al", "Sb", "Al", "Sb", "Al", "Sb", "Al", "Sb", "Al", "Sb", "Al", "Sb", "Al", "Sb", "Al", "Sb", "Ga", "Sb", "Ga", "Sb", "Al", "Sb", "Al", "Sb", "Ga", "Sb", "Al", "Sb"], "positions_A": [[0.0, -0.0, 1.082], [0.0, 1.527, 3.245], [2.16, 3.054, 3.245], [2.16, 4.582, 1.082], [0.0, -0.0, 5.408], [0.0, 1.527, 7.571], [2.16, 3.054, 7.571], [2.16, 4.582, 5.408], [0.0, -0.0, 9.735], [0.0, 1.527, 11.898], [2.16, 3.054, 11.898], [2.16, 4.582, 9.735], [0.0, -0.0, 14.061], [0.0, 1.527, 16.224], [2.16, 3.054, 16.224], [2.16, 4.582, 14.061], [0.0, 6.109, 1.082], [0.0, 7.636, 3.245], [2.16, 9.164, 3.245], [2.16, 10.691, 1.082], [0.0, 6.109, 5.408], [0.0, 7.636, 7.571], [2.16, 9.164, 7.571], [2.16, 10.691, 5.408], [0.0, 6.109, 9.735], [0.0, 7.636, 11.898], [2.16, 9.164, 11.898], [2.16, 10.691, 9.735], [0.0, 6.109, 14.061], [0.0, 7.636, 16.224], [2.16, 9.164, 16.224], [2.16, 10.691, 14.061], [4.32, -0.0, 1.082], [4.32, 1.527, 3.245], [6.48, 3.054, 3.245], [6.48, 4.582, 1.082], [4.32, -0.0, 5.408], [4.32, 1.527, 7.571], [6.48, 3.054, 7.571], [6.48, 4.582, 5.408], [4.32, -0.0, 9.735], [4.32, 1.527, 11.898], [6.48, 3.054, 11.898], [6.48, 4.582, 9.735], [4.32, -0.0, 14.061], [4.32, 1.527, 16.224], [6.48, 3.054, 16.224], [6.48, 4.582, 14.061], [4.32, 6.109, 1.082], [4.32, 7.636, 3.245], [6.48, 9.164, 3.245], [6.48, 10.691, 1.082], [4.32, 6.109, 5.408], [4.32, 7.636, 7.571], [6.48, 9.164, 7.571], [6.48, 10.691, 5.408], [4.32, 6.109, 9.735], [4.32, 7.636, 11.898], [6.48, 9.164, 11.898], [6.48, 10.691, 9.735], [4.32, 6.109, 14.061], [4.32, 7.636, 16.224], [6.48, 9.164, 16.224], [6.48, 10.691, 14.061], [8.636, 0.009, 18.397], [0.0, 1.525, 20.587], [2.165, 3.06, 20.59], [2.162, 4.572, 18.399], [8.636, 0.013, 22.774], [8.631, 1.533, 24.956], [2.164, 3.064, 24.953], [2.167, 4.584, 22.771], [8.638, 6.111, 18.396], [8.638, 7.631, 20.587], [2.165, 9.169, 20.591], [2.162, 10.684, 18.397], [8.638, 6.116, 22.775], [0.0, 7.635, 24.957], [2.165, 9.17, 24.953], [2.167, 10.697, 22.774], [4.323, 0.006, 18.398], [4.32, 1.513, 20.594], [6.475, 3.058, 20.59], [6.478, 4.565, 18.391], [4.323, 0.009, 22.775], [4.326, 1.522, 24.951], [6.473, 3.059, 24.953], [6.473, 4.576, 22.781], [4.322, 6.109, 18.396], [4.322, 7.619, 20.594], [6.475, 9.168, 20.591], [6.478, 10.68, 18.399], [4.323, 6.109, 22.775], [4.32, 7.623, 24.949], [6.475, 9.169, 24.953], [6.472, 10.693, 22.772], [8.636, 0.009, 27.143], [0.0, 1.525, 29.333], [2.165, 3.06, 29.336], [2.162, 4.572, 27.145], [8.636, 0.013, 31.519], [8.631, 1.533, 33.702], [2.164, 3.064, 33.698], [2.167, 4.584, 31.517], [8.638, 6.111, 27.141], [8.638, 7.631, 29.333], [2.165, 9.169, 29.336], [2.162, 10.684, 27.142], [8.638, 6.116, 31.521], [0.0, 7.635, 33.702], [2.165, 9.17, 33.698], [2.167, 10.697, 31.519], [4.323, 0.006, 27.144], [4.32, 1.513, 29.34], [6.475, 3.058, 29.335], [6.478, 4.565, 27.136], [4.323, 0.009, 31.52], [4.326, 1.522, 33.696], [6.473, 3.059, 33.699], [6.473, 4.576, 31.526], [4.322, 6.109, 27.141], [4.322, 7.619, 29.34], [6.475, 9.168, 29.336], [6.478, 10.68, 27.145], [4.323, 6.109, 31.52], [4.32, 7.623, 33.695], [6.475, 9.169, 33.698], [6.472, 10.693, 31.517]]}, "superlattice_after_relaxing": {"cell_A": [[8.639, 0.0, 0.0], [0.0, 12.218, 0.0], [0.0, 0.0, 34.797]], "symbols": ["Cd", "Se", "Cd", "Se", "Cd", "Se", "Cd", "Se", "Cd", "Se", "Cd", "Se", "Cd", "Se", "Cd", "Se", "Cd", "Se", "Cd", "Se", "Cd", "Se", "Cd", "Se", "Cd", "Se", "Cd", "Se", "Cd", "Se", "Cd", "Se", "Cd", "Se", "Cd", "Se", "Cd", "Se", "Cd", "Se", "Cd", "Se", "Cd", "Se", "Cd", "Se", "Cd", "Se", "Cd", "Se", "Cd", "Se", "Cd", "Se", "Cd", "Se", "Cd", "Se", "Cd", "Se", "Cd", "Se", "Cd", "Se", "Al", "Sb", "Al", "Sb", "Al", "Sb", "Al", "Sb", "Al", "Sb", "Al", "Sb", "Al", "Sb", "Al", "Sb", "Al", "Sb", "Al", "Sb", "Ga", "Sb", "Ga", "Sb", "Al", "Sb", "Al", "Sb", "Ga", "Sb", "Al", "Sb", "Al", "Sb", "Al", "Sb", "Al", "Sb", "Al", "Sb", "Al", "Sb", "Al", "Sb", "Al", "Sb", "Al", "Sb", "Al", "Sb", "Al", "Sb", "Ga", "Sb", "Ga", "Sb", "Al", "Sb", "Al", "Sb", "Ga", "Sb", "Al", "Sb"], "positions_A": [[-0.004, -0.064, 0.973], [-0.003, 1.305, 3.258], [2.16, 2.824, 3.204], [2.162, 4.433, 1.045], [0.001, -0.211, 5.427], [0.002, 1.313, 7.588], [2.162, 2.85, 7.544], [2.161, 4.362, 5.368], [0.002, -0.203, 9.762], [0.001, 1.31, 11.939], [2.161, 2.845, 11.879], [2.162, 4.368, 9.719], [0.001, -0.228, 14.102], [-0.0, 1.37, 16.266], [2.159, 2.989, 16.337], [2.161, 4.358, 14.051], [-0.023, 6.029, 0.966], [0.001, 7.408, 3.253], [2.16, 8.932, 3.204], [2.162, 10.539, 1.043], [0.0, 5.897, 5.426], [0.002, 7.422, 7.588], [2.162, 8.959, 7.544], [2.161, 10.471, 5.368], [0.002, 5.905, 9.762], [0.001, 7.418, 11.939], [2.162, 8.953, 11.879], [2.162, 10.477, 9.719], [0.001, 5.88, 14.102], [-0.0, 7.479, 16.267], [2.159, 9.097, 16.337], [2.161, 10.467, 14.051], [4.326, -0.066, 0.979], [4.325, 1.309, 3.259], [6.482, 2.843, 3.184], [6.478, 4.408, 1.015], [4.321, -0.211, 5.426], [4.322, 1.313, 7.588], [6.481, 2.851, 7.542], [6.481, 4.361, 5.366], [4.322, -0.203, 9.762], [4.321, 1.309, 11.94], [6.481, 2.845, 11.88], [6.482, 4.368, 9.719], [4.32, -0.227, 14.104], [4.32, 1.372, 16.269], [6.48, 2.99, 16.34], [6.48, 4.358, 14.053], [4.342, 6.029, 0.971], [4.321, 7.412, 3.254], [6.482, 8.93, 3.211], [6.479, 10.531, 1.045], [4.322, 5.897, 5.425], [4.322, 7.421, 7.588], [6.482, 8.958, 7.546], [6.481, 10.472, 5.371], [4.322, 5.906, 9.762], [4.321, 7.418, 11.94], [6.481, 8.953, 11.879], [6.482, 10.478, 9.719], [4.321, 5.881, 14.104], [4.32, 7.481, 16.269], [6.48, 9.098, 16.336], [6.48, 10.468, 14.05], [8.639, 0.154, 18.373], [-0.0, 1.723, 20.54], [2.163, 3.263, 20.626], [2.161, 4.753, 18.444], [8.635, 0.215, 22.74], [8.631, 1.731, 24.931], [2.162, 3.263, 24.98], [2.163, 4.783, 22.801], [8.639, 6.265, 18.375], [8.637, 7.832, 20.545], [2.163, 9.372, 20.632], [2.161, 10.859, 18.446], [8.636, 6.316, 22.743], [-0.001, 7.835, 24.932], [2.164, 9.369, 24.979], [2.164, 10.898, 22.806], [4.319, 0.155, 18.375], [4.318, 1.715, 20.551], [6.475, 3.26, 20.63], [6.478, 4.754, 18.449], [4.321, 0.208, 22.739], [4.322, 1.718, 24.926], [6.47, 3.255, 24.978], [6.474, 4.774, 22.811], [4.319, 6.266, 18.377], [4.319, 7.823, 20.556], [6.474, 9.371, 20.627], [6.478, 10.86, 18.444], [4.322, 6.306, 22.74], [4.319, 7.821, 24.924], [6.473, 9.368, 24.98], [6.473, 10.893, 22.802], [8.636, 0.206, 27.115], [-0.0, 1.722, 29.301], [2.162, 3.26, 29.369], [2.161, 4.772, 27.172], [8.641, 0.209, 31.479], [8.647, 1.703, 33.658], [2.163, 3.231, 33.733], [2.167, 4.786, 31.561], [8.637, 6.31, 27.115], [8.635, 7.828, 29.302], [2.161, 9.366, 29.367], [2.16, 10.882, 27.169], [8.642, 6.326, 31.491], [-0.001, 7.817, 33.668], [2.166, 9.321, 33.735], [2.167, 10.886, 31.564], [4.321, 0.202, 27.117], [4.318, 1.716, 29.306], [6.475, 3.257, 29.358], [6.477, 4.765, 27.157], [4.317, 0.208, 31.474], [4.306, 1.683, 33.653], [6.468, 3.168, 33.655], [6.472, 4.787, 31.549], [4.32, 6.308, 27.116], [4.322, 7.823, 29.307], [6.476, 9.37, 29.372], [6.477, 10.879, 27.172], [4.318, 6.324, 31.484], [4.32, 7.798, 33.662], [6.473, 9.322, 33.731], [6.472, 10.893, 31.565]]}, "run_times": ["r²SCAN+rVV10 relaxation of a strained layer in VASP, 2 runs (4 to 32 atoms): 61 to 1,192 s each on 16 vCPUs (AMD EPYC, Intel Xeon).", "r²SCAN and HSE06 levels of a strained layer in VASP, 2 runs (4 to 32 atoms): 101 to 831 s each on 16 vCPUs (AMD EPYC, Intel Xeon).", "r²SCAN levels of a strained layer, without and with spin–orbit coupling, in VASP, 2 runs (4 to 32 atoms): 48 to 388 s each on 16 vCPUs (AMD EPYC, Intel Xeon).", "r²SCAN relaxation of the superlattice in VASP (128 atoms): 2,848 s on 60 vCPUs (AMD EPYC)."]}